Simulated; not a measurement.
{"formula": "Rb3PrNd2Te6", "space_group": "C2/m", "property": "effective masses", "method": {"name": "r²SCAN+rVV10 without spin–orbit coupling or phonons, as the bare bands' conductivity masses, averaged over each edge's carriers at 300 K", "program": "Our DFT code and BoltzTraP2 26.3.1", "known_error": "We have no test with 4f electrons in the core, and in our tests against HSE06 with spin–orbit coupling, r²SCAN's mean masses were 8% off for the electrons of 12 semiconductors and 13% off for the holes of nine, which were mostly too light."}, "notes": ["A carrier's mass is the harmonic mean over directions.", "The distance to the next band is the least at one k-point, among the states within 0.1 eV of the edge.", "Spin–orbit coupling on its heavy atoms can change the masses markedly.", "Real 4f levels, which are left out, can lie within the gap, and then take the place of a band edge.", "Spin–orbit coupling splits a degenerate valence top, and can make the holes' density-of-states mass lighter.", "Coordinates of k are in the reciprocal axes of the conventional cell.", "The remaining notes are on the crystal's structure and ground state.", "Pr and Nd are calculated as trivalent, with their 4f electrons held in the core, so those moments and levels are left out. Their PAW files are pslibrary's, regenerated with an added f projector that was set by agreement with VASP.", "The gap in r²SCAN+rVV10 is typically 20 to 30% too narrow, by our tests.", "With spin–orbit coupling a gap in r²SCAN+rVV10 is usually too narrow, so it needn't be nearer the real one than the gap without.", "The ground state's values with spin–orbit coupling are our DFT code's without it, plus the changes that VASP finds in r²SCAN, since our DFT code can't add it with our PAW files that hold 4f electrons in the core."], "caution": "Some of these results are doubtful; see the notes after them.", "structure": {"cell": {"a": 8, "b": 13.857, "c": 8.862, "beta": 107.51}, "sites": [["Rb", "2a", 0, 0, 0], ["Rb", "4g", 0, 0.3339, 0], ["Pr", "2d", 0, 0.5, 0.5], ["Nd", "4h", 0, 0.1667, 0.5], ["Te", "4i", 0.2344, 0, 0.7086], ["Te", "8j", 0.2372, 0.3324, 0.7088]], "relaxed_in": "r²SCAN+rVV10", "starting_structure": "a calculated one from the Alexandria database"}, "values": {"electron_mass_mₑ": 0.49, "electron_masses_by_direction_mₑ": {"along b": 0.42, "along a": 0.42, "normal to the ab plane": 0.72}, "electron_density_of_states_mass_mₑ": 1.3, "effective_density_of_conduction_states_at_300_K_per_cm3": 3.7e+19, "conduction_bottom_at": "zone-boundary point k = (0, 1, 0)", "distance_to_the_next_conduction_band_eV": 0.21, "hole_mass_mₑ": 0.55, "hole_masses_by_direction_mₑ": {"along b": 0.4, "along a": 0.4, "normal to the ab plane": 2.2}, "hole_density_of_states_mass_mₑ": 1.1, "effective_density_of_valence_states_at_300_K_per_cm3": 2.8e+19, "valence_top_at": "Γ", "distance_to_the_next_valence_band_eV": 0.0}, "ground_state": {"method": "r²SCAN+rVV10", "program": "our DFT code", "energy_above_hull_meV_per_atom": 0, "magnetic_order_without_4f_moments": "none"}, "notes_on_the_results": {"notes": ["Two bands meet at the valence top, to within 5 meV.", "HSE06 puts the conduction bottom at zone-boundary point k = (0.5, 0.5, −0.5), so the electrons' masses may differ from these.", "The remaining notes are on the crystal's structure and ground state.", "The ground state's band edges weren't searched for again with spin–orbit coupling, so its gap with that may be too wide."]}, "run_times": {"this_property": ["Our DFT code, r²SCAN+rVV10 single point with band energies, 6 runs (12 atoms, 3×3×3 k-mesh): from 12 s (bands at 38 k-points) to 43 s (bands at 320 k-points) on 16 vCPUs (Intel Xeon), summing to 2.9 min.", "BoltzTraP2, band interpolation and Boltzmann transport (12 atoms, 6 bands, 769 irreducible k-points): 23 s on 4 vCPUs (AMD EPYC).", "Together these used 47 vCPU-minutes."]}}